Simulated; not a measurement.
{"formula": "Ca4Bi2O9", "space_group": "P-3c1", "property": "spin–orbit splittings at the band edges", "method": {"name": "r²SCAN with spin–orbit coupling", "program": "dft", "known_error": "In our tests on 11 semiconductors with no atom heavier than tellurium, r²SCAN's split-off energies were typically 5% under the measured ones (in Carrier and Wei, arXiv:cond-mat/0403409), while its gaps are usually too narrow, and its spin splittings have had only one test against measurement (Sakano et al., arXiv:1205.3005)."}, "notes": ["The bands, and so the gap, were made self-consistent with spin–orbit coupling, with no atom moved.", "The crystal has an inversion, which with time reversal keeps every level twofold, so no band's spins are split.", "The remaining notes are on the crystal's structure and ground state.", "The gap in r²SCAN is typically 20 to 30% too narrow, by our tests."], "structure": {"cell": {"a": 5.753, "c": 15.122}, "sites": [["Ca", "4d", "1/3", "2/3", 0.0227], ["Ca", "4d", "1/3", "2/3", 0.3075], ["Bi", "4c", 0, 0, 0.1451], ["O", "6f", 0.2689, 0, 0.25], ["O", "12g", 0.0387, 0.3432, 0.9125]], "relaxed_in": "r²SCAN", "starting_structure": "a calculated one from the Alexandria database"}, "values": {"r²SCAN_gap_without_the_coupling_eV": 2.09, "r²SCAN_gap_with_the_coupling_eV": 2.12, "valence_top_at": "M", "conduction_bottom_at": "Γ", "valence_spin_splitting_meV": 0, "valence_spin_splitting_coefficient_α_eV_Å": 0, "conduction_spin_splitting_meV": 0, "conduction_spin_splitting_coefficient_α_eV_Å": 0}, "ground_state": {"method": "r²SCAN", "program": "dft", "energy_above_hull_meV_per_atom": 7, "magnetic_order": "none"}, "notes_on_the_results": {"notes": ["Without the coupling, neither edge is a threefold level that lies clear of the other bands, so no split-off energy is given.", "The remaining notes are on the crystal's structure and ground state.", "The crystal lies 7 meV per atom above another structure of this formula, one built by analogy with a form of Ca₄Nb₂O₉, in space group P2_1/c."]}, "run_times": {"this_property": ["r²SCAN+SOC single point with band energies (30 atoms, 36 k-points, with a search for the band edges over many further k-points): 29 s on 16 vCPUs (AMD EPYC)."]}}